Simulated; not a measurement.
{"formula": "ScMn3Si2", "space_group": "P6/mmm", "property": "Bader charges", "method": {"name": "r²SCAN, with Bader's analysis of the density", "program": "our DFT code", "known_error": "In our tests on over 100 crystals, our DFT code's and VASP's mean charges of an element differed by 0.01 e in the median, and by about 0.3 e at most, in perchlorates, where our DFT code's match a calculation with all the electrons."}, "notes": ["Sites are numbered by element in the order of the structure's list, and are given only where an element's atoms differ by 0.05 e or more.", "A range is over the atoms of one site, which the magnetic order or its distortion makes unlike.", "A Bader charge is not an oxidation state: in a salt it's usually smaller, and in an alloy it also counts how the atoms share the space.", "Our own script averages the atoms' charges, and gives any maximum of the density on a bond between two like atoms of a non-metal or metalloid to those atoms.", "Electrons between the atoms, as in an electride, count as an atom's unless the density has a maximum there.", "The remaining notes are on the crystal's structure and ground state.", "r²SCAN can give a metal moments that are too large, or that the real one lacks, and can choose the wrong order."], "caution": "The crystal's structure or ground state is in some doubt; see the notes after the results.", "values": {"mean_charges_e": {"Sc": 1.61, "Mn": 0.02, "Si": -0.83}, "charges_of_unlike_sites_e": {"Mn": {"from": -0.03, "to": 0.04}}, "mean_basin_volumes_Å3": {"Sc": 11.7, "Mn": 14.2, "Si": 17.0}}, "structure": {"cell": {"a": 5.167, "c": 3.818}, "sites": [["Sc", "1a", 0, 0, 0], ["Mn", "3g", 0.5, 0, 0.5], ["Si", "2c", "1/3", "2/3", 0]], "relaxed_in": "r²SCAN", "starting_structure": "a calculated one from the Alexandria database"}, "ground_state": {"method": "r²SCAN", "program": "our DFT code", "energy_above_hull_meV_per_atom": 89, "magnetic_order": "antiferromagnetic"}, "notes_on_the_results": {"notes": ["The remaining notes are on the crystal's structure and ground state.", "A non-collinear magnetic order, of which none was calculated, is likely to be lower.", "In its magnetic order, a distortion strains the crystal by up to 0.8% and shifts atoms by up to 0.08 Å, which is averaged out in the structure that is given."]}, "run_times": {"this_property": ["Our DFT code, r²SCAN single point with Bader charges (12 atoms, 504 k-points, spin-polarised): 32 s on 16 vCPUs (AMD EPYC)."]}}